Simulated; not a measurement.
{"formula": "NiScF6", "space_group": "R-3", "property": "infrared spectrum", "method": {"name": "r²SCAN+U (U = 2.4 eV on Ni), from the harmonic vibrations at Γ and the Born charges, with those charges from Berry phases, and with the electronic permittivity in PBEsol+U (U = 6.2 eV on Ni)", "program": "dft", "known_error": "In our tests of r²SCAN on 200 measured infrared and Raman lines of 41 crystals, half of the frequencies were within 1.6% and nine in ten within 7%, soft ones worst, but no intensity was compared with a measurement; none of those tests was on a magnet."}, "notes": ["By symmetry, the optical modes are 3Ag + 3Eg, seen in Raman spectra alone; and 4Au + 4Eu, seen in infrared spectra alone.", "Only a few kinds of bond are examined in naming a mode's motion, so it may also stretch others.", "The lines are at their harmonic, transverse frequencies. Stability away from Γ wasn't calculated. Intensities are areas, averaged over directions and for a mole of the formula as it's written. A relative one has the largest as 100, and is null where symmetry forbids the line. Brackets give the direction of the field that is absorbed. Only the main shares of the kinetic energy are given.", "The remaining notes are on the crystal's structure and ground state.", "In our tests on five chlorides and bromides, the gap in r²SCAN with a U was up to 1.5 eV too narrow. We have tested no fluoride, whose gap may be several eV too narrow.", "r²SCAN+U can choose the wrong magnetic order, or give one to a crystal that really has none."], "structure": {"cell": {"a": 5.159, "c": 13.523}, "sites": [["Ni", "3a", 0, 0, 0], ["Sc", "3b", 0, 0, 0.5], ["F", "18f", 0.06, 0.3454, 0.5861]], "relaxed_in": "r²SCAN+U (U = 2.4 eV on Ni)", "starting_structure": "a calculated one from the Open Quantum Materials Database"}, "values": {"infrared_active_lines": 8, "strongest_line_cm-1": 485, "its_intensity_km_per_mol": 1664, "total_intensity_km_per_mol": 4042, "highest_polar_longitudinal_frequency_cm-1": 647, "lines": [{"frequency_cm-1": 119, "symmetry": "Eg", "relative_intensity": null, "raman_active": true, "kinetic_energy": "F 100%"}, {"frequency_cm-1": 159, "symmetry": "Eu (⊥ c)", "relative_intensity": 6, "raman_active": false, "kinetic_energy": "F 95%"}, {"frequency_cm-1": 203, "symmetry": "Au (∥ c)", "relative_intensity": 12, "raman_active": false, "kinetic_energy": "F 73%, Sc 27%"}, {"frequency_cm-1": 203, "symmetry": "Ag", "relative_intensity": null, "raman_active": true, "kinetic_energy": "F 100%"}, {"frequency_cm-1": 218, "symmetry": "Au (∥ c)", "relative_intensity": 12, "raman_active": false, "kinetic_energy": "F 74%, Ni 25%"}, {"frequency_cm-1": 230, "symmetry": "Eu (⊥ c)", "relative_intensity": 28, "raman_active": false, "kinetic_energy": "F 49%, Sc 31%, Ni 19%"}, {"frequency_cm-1": 269, "symmetry": "Ag", "relative_intensity": null, "raman_active": true, "kinetic_energy": "F 100%"}, {"frequency_cm-1": 293, "symmetry": "Eg", "relative_intensity": null, "raman_active": true, "kinetic_energy": "F 100%"}, {"frequency_cm-1": 391, "symmetry": "Au (∥ c)", "relative_intensity": 4, "raman_active": false, "kinetic_energy": "Sc 47%, Ni 35%, F 17%", "motion": "stretches Sc–F"}, {"frequency_cm-1": 391, "symmetry": "Eu (⊥ c)", "relative_intensity": 22, "raman_active": false, "kinetic_energy": "Sc 40%, Ni 38%, F 22%", "motion": "stretches Sc–F"}, {"frequency_cm-1": 394, "symmetry": "Eg", "relative_intensity": null, "raman_active": true, "kinetic_energy": "F 100%", "motion": "stretches Ni–F and Sc–F"}, {"frequency_cm-1": 471, "symmetry": "Au (∥ c)", "relative_intensity": 60, "raman_active": false, "kinetic_energy": "F 83%", "motion": "stretches Ni–F and Sc–F"}, {"frequency_cm-1": 485, "symmetry": "Eu (⊥ c)", "relative_intensity": 100, "raman_active": false, "kinetic_energy": "F 82%, Ni 15%", "motion": "stretches Ni–F and Sc–F"}, {"frequency_cm-1": 625, "symmetry": "Ag", "relative_intensity": null, "raman_active": true, "kinetic_energy": "F 100%", "motion": "stretches Ni–F and Sc–F"}]}, "ground_state": {"method": "r²SCAN+U", "program": "dft", "energy_above_hull_meV_per_atom": 31, "magnetic_order": "antiferromagnetic"}, "notes_on_the_results": {"notes": ["HSE06 gave no electronic permittivity. In HSE06 this magnet came out with no gap, or almost none. Its states weren't searched in that functional, so that needn't be the lowest. So PBEsol stood in for HSE06, with a U of 6.2 eV on Ni. In our tests PBEsol+U's value was 8 to 34% above HSE06's in seven magnets, and 81% in one with a narrow gap, so it doesn't compare well with another crystal's in HSE06.", "The Born charges, as means over directions and each element's atoms, are 3.40 for Ni, 4.29 for Sc and −1.28 for F. A line's dipole needn't follow from the mean Born charges, since their principal values run from −2.53 to −0.64 for F."]}, "run_times": {"this_property": ["r²SCAN+U finite-difference Γ-point phonons with their ground state (16 atoms, 81 k-points, spin-polarised): 8.7 min on 16 vCPUs (Intel Xeon).", "r²SCAN+U single point with Berry-phase polarisation, 9 runs (16 atoms, 6×6×6 k-mesh, spin-polarised): 12 s to 1.8 min each on 16 vCPUs, summing to 8.6 min.", "HSE06 single point (16 atoms, 25 k-points, spin-polarised): 3.5 min on 16 vCPUs (Intel Xeon).", "PBEsol+U single point, 5 runs (16 atoms, spin-polarised): from 10 s (32 k-points, light settings) to 34 s (196 k-points) on 4 vCPUs (Intel Xeon), summing to 82 s.", "PBEsol+U search for the lowest filling of the orbitals, 2 runs (16 atoms, 16 k-points, spin-polarised, light settings): 6 s to 6.4 min each on 4 vCPUs (Intel Xeon).", "PBEsol+U single point with band energies, 2 runs (16 atoms, 196 k-points, spin-polarised): 6 s (bands at 10 k-points) and 10 s (bands at 47 k-points) on 16 vCPUs.", "PBEsol+U DFPT permittivity and Born charges with their ground state (16 atoms, 81 k-points, further k-points of its own for the field's response, spin-polarised): 2.0 min on 16 vCPUs (Intel Xeon).", "Together these used 6.7 vCPU-hours."]}}